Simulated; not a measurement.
{"formula": "NaMnF3", "space_group": "Pnma", "property": "relaxed structure and ground state", "method": {"name": "vdW-DF2", "program": "VASP 6.6.1", "in_general": "The crystal is relaxed with density functional theory in VASP, a plane-wave PAW code, using vdW-DF2, a nonlocal van der Waals functional, with spin. DFT starts from a learned potential's guess (PET-MAD or PET-OMat) where that lies near the starting structure, and from the starting structure too where the guess goes far. A few collinear magnetic orders are tried wherever a moment survives, and the relaxation keeps the starting symmetry unless such an order lowers it. All this is at 0 K, for perfectly ordered crystals, without zero-point energy, spin–orbit coupling or a Hubbard U. VASP gives the energies, forces and stresses, and our own optimiser moves the atoms and the cell, with the stress corrected for the finite cutoff.", "caveats": ["This functional's exchange is a GGA's, which makes a magnetic insulator's gap far too narrow, or closes it. In our test rev-vdW-DF2 gave NiCl₂ 1.0 eV, where HSE06 gave 4.2."]}, "notes": ["This functional's exchange is a GGA's, which makes a magnetic insulator's gap far too narrow, or closes it. In our test rev-vdW-DF2 gave NiCl₂ 1.0 eV, where HSE06 gave 4.2."], "values": {"volume_Å3_per_atom": 13.29, "density_g_per_cm3": 3.37, "formation_energy_eV_per_atom": -2.841, "band_gap_eV": 2.17, "least_direct_gap_eV": 2.3, "magnetic_order": "antiferromagnetic", "net_spin_moment_μB_per_formula_unit": 0.0, "largest_atomic_spin_moment_μB": 4.17}, "structure": {"cell": {"a": 5.832, "b": 8.134, "c": 5.602}, "sites": [["Na", "4c", 0.0578, 0.25, 0.5156], ["Mn", "4a", 0, 0, 0], ["F", "4c", 0.443, 0.25, 0.377], ["F", "8d", 0.1943, 0.5651, 0.3105]], "relaxed_in": "vdW-DF2", "starting_structure": "a measured one from the Crystallography Open Database", "before_relaxation": {"space_group": "Pnma", "cell": {"a": 5.747, "b": 8.004, "c": 5.548}, "sites": [["Na", "4c", 0.0532, 0.25, 0.4926], ["Mn", "4a", 0, 0, 0], ["F", "4c", 0.4466, 0.25, 0.3792], ["F", "8d", 0.1935, 0.5578, 0.3124]]}}, "measured": ["Measured at an unlisted temperature: a = 5.747 Å, b = 8.004 Å and c = 5.548 Å (Ricerca Scientifica 39, 21, 1969; COD 1527946). The relaxed volume is 4.1% larger. In the measured cell, the relaxed fractional coordinates put every atom within 0.13 Å of its measured place."], "notes_on_the_results": {"notes": ["Relaxed NaMnF₃: space group Pnma, 20 atoms in the primitive cell, 13.29 Å³ per atom, 3.37 g/cm³", "Neighbours: Na has 8 F at 2.30 to 2.92 Å [1 more F at 3.47 Å]. Mn has 6 F (4 at 2.14 and 2 at 2.17 Å) [MnF₆ octahedron, angles 87 to 93°]. F1 has 2 Mn at 2.17 Å and 2 Na at 2.30 and 2.38 Å. F2 has 2 Mn at 2.14 Å and 3 Na (1 at 2.32, 1 at 2.66 and 1 at 2.92 Å). The shortest Na–Mn distance is 3.29 Å and Na–Na 3.92 Å.", "Formation energy: −2.841 eV per atom, from bcc Na (space group Im-3m), antiferromagnetic γ-Mn (space group I4/mmm, not its usual form) and F₂ molecules.", "Magnetism: antiferromagnetic, with no net moment. Spins are opposed in all of the Mn–Mn pairs at 4.04 Å and in all at 4.07 Å. The spins form alternating (110) layers, 2.4 Å apart. The pairs that F bridges at over 140° are Mn–F–Mn at 4.04 Å (141°), all opposed. The moments within atomic spheres, whose radii are about 0.4 of each atom's shortest bond and so grow with it, are Mn ±4.17 μB.", "This is the lowest state found from 17 collinear starts. On the structure relaxed from parallel spins, rougher runs with fewer k-points give the states these energies in meV per Mn, by the share of Mn–Mn pairs that are opposed: this order (all at 4.05 Å, all at 4.07 Å and none at 5.61 Å), −58; all at 4.05 Å, half at 4.07 Å and none at 5.61 Å, −50; all at 4.05 Å, none at 4.07 Å and none at 5.61 Å, −41; half at 4.05 Å, all at 4.07 Å and none at 5.61 Å, −39; parallel, 0. With each relaxed and with the full k-points, this state lies 59 meV per Mn below parallel spins. The list leaves out further states, from −38 up.", "Band gap (vdW-DF2): 2.17 eV, indirect, from the zone-boundary point k = (0, 0.5, 0.5) to Γ. The least direct gap is 2.30 eV, at Γ. Here k is in the reciprocal axes of the conventional cell."]}, "run_times": {"this_calculation": ["VASP, vdW-DF2 single point, 22 runs (spin-polarised): from 64 s (20 atoms, 24 k-points, light settings) to 6.2 min (40 atoms, 16 k-points, light settings) on 32 vCPUs, summing to 67 min.", "The learned potential PET-OMat, finite-difference Hessian to precondition DFT's relaxation, 2 runs (20 atoms): 10 to 12 s each on 4 vCPUs (AMD EPYC).", "VASP, vdW-DF2 relaxation, 2 runs (20 atoms, 24 k-points, spin-polarised): 4.3 min (3 steps) and 4.5 min (4 steps) on 32 vCPUs (Intel Xeon).", "VASP, vdW-DF2 single point with band energies (20 atoms, 90 k-points, bands at 126 k-points, spin-polarised): 8.4 min on 32 vCPUs (AMD EPYC).", "Together these used 45 vCPU-hours."]}}